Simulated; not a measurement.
{"formula": "CeSi3N5", "space_group": "P2_12_12_1", "property": "electric field gradients and quadrupole couplings", "method": {"name": "r²SCAN", "program": "dft", "known_error": "In our tests on 74 crystals, none a known magnet or with a U, 83 quadrupole couplings lay typically 10% from the measured ones, but small ones can be far off, and in four salts with nearly degenerate d orbitals Fe's Mössbauer splittings were mostly 1.6 to 3 times too large."}, "notes": ["The gradients are for atoms at rest. Vzz is the tensor's principal value of largest size. A coupling is the size of eQVzz/h, for the isotope's tabulated quadrupole moment Q (Stone, IAEA, INDC(NDS)-0833, 2021). A site's number counts its element's sites in the structure's order.", "Spin–orbit coupling is left out, which can move the gradients at and beside Ce. In our tests it moved some heavy elements' by next to nothing, and Bi's in Bi₂Se₃ by over half.", "The gradients are those of the magnetic state, whose order, uneven filling of the orbitals or slight distortion can give a site a gradient or an asymmetry that the structure's symmetry forbids. Where it makes a site's atoms differ, the largest is given. An NQR line leaves out the hyperfine field of that order, which would split it.", "The remaining notes are on the crystal's structure and ground state.", "r²SCAN leaves the 4f electron of trivalent Ce at the Fermi level, which can make an insulator a metal. A partly filled 4f shell has several states in r²SCAN, and a calculation can end in one that is up to 0.1 eV per atom above the lowest.", "r²SCAN can choose the wrong magnetic order, or give one to a crystal that really has none."], "caution": "Some of these results are doubtful; see the notes after them.", "values": {"sites": {"Ce": {"Vzz_1e21_V_per_m2": null}, "Si1": {"Vzz_1e21_V_per_m2": 2.76, "asymmetry": 0.52}, "Si2": {"Vzz_1e21_V_per_m2": -3.27, "asymmetry": 0.36}, "Si3": {"Vzz_1e21_V_per_m2": -2.78, "asymmetry": 0.64}, "N1": {"Vzz_1e21_V_per_m2": 1.99, "asymmetry": 0.9, "Vzz_axis": "at 23° to its shortest bond (to Si)", "isotope": "14N", "quadrupole_coupling_size_MHz": 0.985, "highest_NQR_line_MHz": 0.96}, "N2": {"Vzz_1e21_V_per_m2": 2.08, "asymmetry": 0.3, "Vzz_axis": "at 12° to its shortest bond (to Si)", "isotope": "14N", "quadrupole_coupling_size_MHz": 1.03, "highest_NQR_line_MHz": 0.845}, "N3": {"Vzz_1e21_V_per_m2": 1.65, "asymmetry": 0.64, "Vzz_axis": "at 48° to its shortest bond (to Si)", "isotope": "14N", "quadrupole_coupling_size_MHz": 0.816, "highest_NQR_line_MHz": 0.744}, "N4": {"Vzz_1e21_V_per_m2": -2.52, "asymmetry": 0.4, "Vzz_axis": "at 75° to its shortest bond (to Si)", "isotope": "14N", "quadrupole_coupling_size_MHz": 1.24, "highest_NQR_line_MHz": 1.06}, "N5": {"Vzz_1e21_V_per_m2": -3.13, "asymmetry": 0.28, "Vzz_axis": "at 81° to its shortest bond (to Si)", "isotope": "14N", "quadrupole_coupling_size_MHz": 1.55, "highest_NQR_line_MHz": 1.27}}}, "structure": {"cell": {"a": 4.794, "b": 7.836, "c": 11.252}, "sites": [["Ce", "4a", 0.0005, 0.059, 0.1698], ["Si", "4a", 0.0128, 0.1621, 0.8395], ["Si", "4a", 0.018, 0.2933, 0.5832], ["Si", "4a", 0.0213, 0.4674, 0.0412], ["N", "4a", 0.044, 0.342, 0.921], ["N", "4a", 0.1644, 0.2065, 0.7057], ["N", "4a", 0.1699, 0.3902, 0.1678], ["N", "4a", 0.1825, 0.9819, 0.9073], ["N", "4a", 0.2009, 0.6504, 0.9905]], "relaxed_in": "r²SCAN", "starting_structure": "a calculated one from the Materials Project"}, "ground_state": {"method": "r²SCAN", "program": "dft", "energy_above_hull_meV_per_atom": 0, "magnetic_order": "ferromagnetic", "kind_of_order_is_decided_in_this_method": false}, "notes_on_the_results": {"notes": ["In 10²¹ V/m², Vzz comes out as +15.1 (asymmetry 0.45) at Ce. That isn't given as a value, since the f shell may be partly filled, and this calculation can't be relied on for which of its orbitals are filled.", "By Löwdin's projections, N2's p orbital along the axis of Vzz holds 1.42 electrons, and the two across it 1.56 each on average; N4's p orbital along the axis of Vzz holds 1.62 electrons, and the two across it 1.47 each on average; N5's p orbital along the axis of Vzz holds 1.63 electrons, and the two across it 1.47 each on average. These counts move charge from anions to cations, so they compare only between sites with like neighbours, and to about 0.03 electron. In our tests an imbalance of under 0.2 electron followed the gradient poorly.", "Where the asymmetry is near 1, Vzz's sign and axis say little.", "The remaining notes are on the crystal's structure and ground state.", "The magnetic order is undecided, since the lowest states are too close to rank with confidence.", "Beside the open 4f shell of trivalent Ce, the gap in r²SCAN usually opens at the 4f levels, and one of this size was typically a third of HSE06's in our tests."]}, "run_times": {"this_property": ["r²SCAN single point with electric field gradients (36 atoms, 96 k-points, spin-polarised): 3.3 min on 16 vCPUs (AMD EPYC).", "r²SCAN single point (36 atoms, 96 k-points, spin-polarised): 4.3 min on 16 vCPUs (AMD EPYC).", "Together these used 2.0 vCPU-hours."]}}